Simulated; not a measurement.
{"formula": "VWFe2", "space_group": "P4/mmm", "property": "magnetic ground state among collinear orders", "method": {"name": "r²SCAN", "program": "dft", "known_error": "On metals of V to Ni other than oxides and halides in our tests, it told rightly whether a magnet has a net moment or is an antiferromagnet in 82 of 96, made strong magnets' net moments 14% too large on average, and gave moments to 13 of 22 that have no magnetic order. Its competing phases and elements may have used any of our builds. Put on one zero, their energies agreed within 0.13 meV per atom in nine of ten, but about one magnetic run in fifty ended in another state."}, "notes": ["The moments are spins alone, and a site's is that within a sphere whose radius is about 0.4 of its atom's shortest bond.", "The values with spin–orbit coupling rest on a further run, with no atom moved and the spins started along c. All the others leave it out.", "The polarisation is averaged over about 0.1 eV.", "Moments that are too large can reverse the polarisation's sign, as they do in iron.", "r²SCAN puts the magnetic metals Cr, Fe and Co too low in energy beside many of their compounds, so one that has been made can seem unstable, most of all where that element is among its competing phases.", "In our tests r²SCAN made most magnetic metals' net moments too large, a few by over half. A weak moment can be several times too large, and even a large one may not be real."], "caution": "Some of these results are doubtful; see the notes after them.", "structure": {"cell": {"a": 2.961, "c": 5.995}, "sites": [["V", "1a", 0, 0, 0], ["W", "1b", 0, 0, 0.5], ["Fe", "2h", 0.5, 0.5, 0.2355]], "relaxed_in": "r²SCAN", "starting_structure": "a calculated one from the Alexandria database"}, "values": {"magnetic_order": "ferrimagnetic", "kind_of_order_is_decided_in_this_method": true, "net_moment_μB_per_formula_unit": 3.17, "magnetisation_T": 0.7, "site_moments_μB": {"V": -1.18, "W": -0.08, "Fe": 2.45}, "spin_polarisation_at_fermi_level_percent": 32, "with_spin_orbit": {"sizes_of_spin_moments_μB": {"V": 1.17, "Fe": 2.44}, "net_spin_moment_μB_per_formula_unit": 3.16}, "without_it_on_the_same_k_points": {"sizes_of_spin_moments_μB": {"V": 1.17, "Fe": 2.45}, "net_spin_moment_μB_per_formula_unit": 3.18}, "list_of_orders": [{"order": "the ground state's order (spins opposed in all of the Fe–V pairs at 2.52 Å, none of the Fe–Fe pairs at 2.83 Å, none at 2.96 Å and none at 3.17 Å)", "energy_meV_per_magnetic_atom": 0}, {"order": "spins opposed in all of the Fe–V pairs at 2.52 Å, none of the Fe–Fe pairs at 2.83 Å, none at 2.96 Å and all at 3.17 Å", "energy_meV_per_magnetic_atom": 54}, {"order": "spins opposed in all of the Fe–Fe pairs at 2.83 Å, none at 2.96 Å and none at 3.17 Å (no moment on V)", "energy_meV_per_magnetic_atom": 58}]}, "ground_state": {"method": "r²SCAN", "program": "dft", "energy_above_hull_meV_per_atom": 198}, "notes_on_the_results": {"notes": ["By their coarse meshes of k-points, the list's energies can be several meV off.", "Spins are opposed in all of the Fe–V pairs at 2.53 Å and in none of the Fe–Fe pairs at 2.82 Å.", "This is the lowest state found from 19 collinear starts. The list's distances and energies, per V or Fe atom, are from rougher runs with fewer k-points, on the structure relaxed from parallel spins. Some spins of a parallel start turned over by themselves, so there is no relaxed parallel state to compare with. The list leaves out further states, from +69 up."]}}